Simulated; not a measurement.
{"formula": "NaCeTeSe", "space_group": "R3m", "property": "relaxed structure and formation energy", "method": {"name": "r²SCAN+rVV10", "program": "dft"}, "notes": ["A learned potential took the relaxation's first steps, and DFT finished it. No distortion of lower symmetry was looked for, except any that an order of spins or orbitals brings, so the crystal may be unstable against one.", "The values with spin–orbit coupling rest on a further run, with no atom moved and the spins started along c. All the others leave it out.", "The hull is built from a list of measured and predicted phases of these elements, in the same method. Most of those were relaxed by a learned potential and then loosely by DFT, which in a few left the potential's cell as it was.", "The formation energy is relative to bcc Na, fcc Ce, trigonal Te and trigonal Se.", "Our list of phases has no other structure of this formula, so none was compared.", "r²SCAN leaves the 4f electron of trivalent Ce at the Fermi level, which can make an insulator a metal. A partly filled 4f shell has several states in r²SCAN, and a calculation can end in one that is up to 0.1 eV per atom above the lowest.", "Its gap is called direct or indirect in the zone of the magnetic cell, which is twice as large as the crystal's primitive cell and folds its bands.", "r²SCAN+rVV10 can choose the wrong magnetic order, or give one to a crystal that really has none.", "The moment on Ce is the spin alone, without the orbital moment, which opposes the spin and is usually larger."], "caution": "Some of these results are doubtful; see the notes after them.", "values": {"formation_energy_eV_per_atom": -1.748, "energy_above_hull_meV_per_atom": 11, "cohesive_energy_eV_per_atom": 4.42, "band_gap_eV": 0.97, "gap_is_direct": true, "least_direct_gap_eV": 0.97, "density_g_per_cm3": 5.06, "volume_Å3_per_atom": 30.33, "magnetic_order": "antiferromagnetic", "kind_of_order_is_decided_in_this_method": false, "net_moment_μB_per_formula_unit": 0.0, "formation_energy_with_spin_orbit_eV_per_atom": -1.742, "band_gap_with_spin_orbit_eV": 0.9, "dimensions_of_bonding": 3, "is_polar": true, "nearest_neighbours_Å": {"Ce–Se": 2.99, "Na–Se": 3.12, "Ce–Te": 3.18}, "neighbours": {"Na": "3 Se at 3.12 Å and 3 Te at 3.19 Å [NaSe₃Te₃ octahedron]", "Ce": "3 Se at 2.99 Å and 3 Te at 3.18 Å [CeSe₃Te₃ octahedron, angles 88 to 96°]", "Te": "3 Ce at 3.18 Å and 3 Na at 3.19 Å", "Se": "3 Ce at 2.99 Å and 3 Na at 3.12 Å"}, "lowest_mixture_of_other_formulas": [{"formula": "NaCeSe2", "space_group": "R-3m", "share_of_atoms": 0.5, "formation_energy_eV_per_atom": -1.948, "structure_is_from": "the Materials Project"}, {"formula": "NaCeTe2", "space_group": "Fd-3m", "share_of_atoms": 0.5, "formation_energy_eV_per_atom": -1.569, "structure_is_by_analogy": true}], "energy_above_that_mixture_meV_per_atom": 11}, "structure": {"cell": {"a": 4.432, "c": 21.392}, "sites": [["Na", "3a", 0, 0, 0], ["Ce", "3a", 0, 0, 0.4889], ["Te", "3a", 0, 0, 0.2441], ["Se", "3a", 0, 0, 0.7498]], "relaxed_in": "r²SCAN+rVV10", "before_relaxation": {"source": "a calculated one from the Alexandria database", "space_group": "R3m", "cell": {"a": 4.432, "c": 21.758}, "sites": [["Na", "3a", 0, 0, 0], ["Ce", "3a", 0, 0, 0.4889], ["Te", "3a", 0, 0, 0.2427], ["Se", "3a", 0, 0, 0.7512]]}}, "notes_on_the_results": {"notes": ["The lowest orders that were compared lie within 1 meV per magnetic atom of each other, so in this method the crystal would order only below about 10 K, if at all, unless other pairs of spins couple more strongly.", "Through its 3 Te and 3 Se, Na shares edges with 6 Na and 6 Ce, and corners with 6 Ce. Through its 3 Te and 3 Se, Ce shares edges with 6 Na and 6 Ce, and corners with 6 Na.", "The magnetic order is undecided, since the lowest states are too close to rank with confidence.", "The gap depends on the order: in r²SCAN+rVV10 and on the same k-points, another state, with a net moment of 1.0 μB per formula unit, has a gap that is 0.06 eV narrower.", "Beside the open 4f shell of trivalent Ce, the gap in r²SCAN+rVV10 usually opens at the 4f levels, and one of this size was typically a third of HSE06's in our tests."], "on_the_method": {"known_error": "On compounds with a large volume per atom in our tests, it missed measured formation enthalpies by 0.06 eV per atom and volumes by 1.7% on average. Its competing phases and elements may have used any of our builds. Put on one zero, their energies agreed within 0.13 meV per atom in nine of ten, but about one magnetic run in fifty ended in another state."}}, "run_times": {"relaxation_and_ground_state": ["The learned potential PET-MAD, first guess at the structure, which DFT may not use (4 atoms): 10 s on 4 vCPUs (AMD EPYC).", "r²SCAN+rVV10 single point, 8 runs (spin-polarised): from 23 s (4 atoms, 108 k-points, light settings) to 2.5 min (4 atoms, 338 k-points) on 4 vCPUs (Intel Xeon), summing to 7.8 min.", "r²SCAN+rVV10 single point (8 atoms, 196 k-points, spin-polarised): 32 s on 16 vCPUs (AMD EPYC).", "r²SCAN+rVV10 relaxation (4 atoms, 196 k-points, spin-polarised, 6 steps): 3.0 min on 4 vCPUs (Intel Xeon).", "r²SCAN+rVV10 single point (4 atoms, 108 k-points, light settings): 6 s on 4 vCPUs (Intel Xeon).", "r²SCAN+rVV10 single point with band energies, 2 runs (8 atoms, 196 k-points, spin-polarised): 1.9 min (bands at 33 k-points) and 2.0 min (bands at 143 k-points) on 16 vCPUs (Intel Xeon).", "r²SCAN+rVV10 single point with band energies (8 atoms, 60 k-points, bands at 11 k-points, spin-polarised): 4.7 min on 4 vCPUs (Intel Xeon).", "r²SCAN+rVV10+SOC single point with band energies (8 atoms, 60 k-points, bands at 11 k-points): 3.8 min on 16 vCPUs (Intel Xeon).", "Together these used 3.3 vCPU-hours."]}}